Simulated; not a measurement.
{"formula": "TiAuZn", "space_group": "P6_3/mmc", "property": "electric field gradients and quadrupole couplings", "method": {"name": "r²SCAN", "program": "dft", "known_error": "These runs use the DFT code's usual PAW data, as the ground state did."}, "notes": ["The gradients are for atoms at rest. Vzz is the tensor's principal value of largest size. A coupling is the size of eQVzz/h, for the isotope's tabulated quadrupole moment Q (Stone, IAEA, INDC(NDS)-0833, 2021).", "Spin–orbit coupling is left out, which can move the gradients at and beside Au. In our tests it moved some heavy elements' by next to nothing, and Bi's in Bi₂Se₃ by over half."], "caution": "Some of these results are doubtful; see the notes after them.", "values": {"sites": {"Ti": {"Vzz_1e21_V_per_m2": -4.55, "asymmetry": 0.05, "isotope": "49Ti", "quadrupole_coupling_size_MHz": 27.2, "highest_NQR_line_MHz": 5.82}, "Au": {"Vzz_1e21_V_per_m2": 28.1, "asymmetry": 0.04, "Vzz_axis": "along c (towards a neighbouring Zn)", "isotope": "197Au", "quadrupole_coupling_size_MHz": 372, "highest_NQR_line_MHz": 186}, "Zn": {"Vzz_1e21_V_per_m2": 6.77, "asymmetry": 0.02, "isotope": "67Zn", "quadrupole_coupling_size_MHz": 20.0, "highest_NQR_line_MHz": 5.99}}}, "structure": {"cell": {"a": 4.431, "c": 5.586}, "sites": [["Ti", "2a", 0, 0, 0], ["Au", "2c", "1/3", "2/3", 0.25], ["Zn", "2d", "1/3", "2/3", 0.75]], "relaxed_in": "r²SCAN", "starting_structure": "a guess, made by putting other elements into another crystal's structure, and relaxing or resizing it with learned potentials"}, "ground_state": {"method": "r²SCAN", "program": "dft", "energy_above_hull_meV_per_atom": 0, "magnetic_order": "antiferromagnetic"}, "notes_on_the_results": {"notes": ["By Löwdin's projections in the DFT code, Au's d orbitals hold 9.64 electrons, and dxy + dx²−y² − (dxz + dyz)/2 − dz² is −0.05, with z along the axis of Vzz. These counts move charge from anions to cations, so they compare only between sites with like neighbours, and to about 0.03 electron. A positive imbalance makes Vzz more positive, but uneven p orbitals, which aren't counted, often outweigh it.", "The gradient at Au is less sure than the known error says. Those of linear gold(I) were 11 to 38% too small, and those of square-planar gold(III) up to 1.9 mm/s off, most of all where the measured one is near zero.", "At Ti and Zn, a coarser mesh of k-points may change the gradient by up to a quarter, or by 0.04 × 10²¹ V/m² where it is small.", "The gradients are those of the magnetic state, whose order, uneven filling of the orbitals or slight distortion can give a site a gradient or an asymmetry that the structure's symmetry forbids. Where it makes a site's atoms differ, the largest is given. Vzz runs from +6.43 to +6.77 at Zn. An NQR line leaves out the hyperfine field of that order, which would split it.", "The remaining notes are on the crystal's structure and ground state.", "Only some starts reach its moments, and DFT often gives such a metal moments that the real one lacks, so this one's may not be real.", "In its magnetic order, a distortion shifts atoms by up to 0.03 Å, which is averaged out in the structure that is given."]}, "run_times": {"this_property": ["r²SCAN single point with electric field gradients (12 atoms, 1,080 k-points, spin-polarised): 2.0 min on 16 vCPUs (Intel Xeon).", "r²SCAN single point with electric field gradients on a coarser k-mesh as a check (12 atoms, 540 k-points, spin-polarised): 6.4 min on 4 vCPUs (Intel Xeon).", "r²SCAN single point (12 atoms, 864 k-points, spin-polarised): 74 s on 16 vCPUs (AMD EPYC).", "Together these used 77 vCPU-minutes."]}}